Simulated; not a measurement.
{"formula": "OsSi", "space_group": "P2_13", "property": "the gap in a hybrid made for molecules, with unscreened exchange at long range", "method": {"name": "a long-range corrected hybrid, starting from the crystal as relaxed in r²SCAN", "program": "dft", "settings": {"hybrid": "LC-wPBE"}, "run_in": "LC-ωPBE", "as_run": ["The DFT code calculated the crystal as relaxed in r²SCAN, with no atom moved, in LC-ωPBE, which has no exact exchange at short range and 100% at long range, on PBE."], "in_general": "CAM-B3LYP (Yanai et al., 2004) and LC-ωPBE (Vydrov and Scuseria, 2006) lack a crystal's screening. Spin–orbit coupling and zero-point motion are left out. Allowing for those, in our tests CAM-B3LYP's gaps were 1 to 3 eV too wide in semiconductors and main-group oxides, and LC-ωPBE's 4 to 5, reaching 5 and 7 with partly filled d shells. CAM-B3LYP was within about 1 eV in alkali halides and alkaline-earth fluorides. The DFT code gives the levels and the moments. Our own scripts find the band edges, taking levels between the k-mesh's points from a like hybrid of shorter range."}, "notes": ["The DFT code calculated the crystal as relaxed in r²SCAN, with no atom moved, in LC-ωPBE, which has no exact exchange at short range and 100% at long range, on PBE."], "values": {"band_gap_by_LC-ωPBE_in_eV": 5.7}, "structure": {"cell": {"a": 4.758}, "sites": [["Os", "4a", 0.1264, 0.1264, 0.1264], ["Si", "4a", 0.4145, 0.4145, 0.4145]], "relaxed_in": "r²SCAN", "starting_structure": "a measured one from the Crystallography Open Database"}, "notes_on_the_results": {"notes": ["Band gap (LC-ωPBE): 5.70 eV, indirect, from a point near k = (0.29, 0, 0) to a point near k = (0.4, 0.04, 0). At their nearest, the two edges' k-points lie 0.15 Å⁻¹ apart. The least direct gap is 5.77 eV, at a point near k = (0.35, 0, 0). r²SCAN's own gap is 0.61 eV, and its least direct gap is 0.67 eV. Here k is in the reciprocal axes of the conventional cell."]}, "run_times": {"this_calculation": ["LC-ωPBE single point (8 atoms, 128 k-points): 9 s on 16 vCPUs (AMD EPYC).", "The DFT code, double-range-separated hybrid single point with band energies (8 atoms, 128 k-points, bands at 3 k-points): 33 s on 16 vCPUs (AMD EPYC).", "Together these used 11 vCPU-minutes."]}}